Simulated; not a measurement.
{"formula": "CsUNpO6", "space_group": "Imma", "property": "refractive index and optical absorption", "method": {"name": "r²SCAN by independent particles, moved to HSE06's gap, without excitons, local fields, phonons or spin–orbit coupling", "program": "dft", "known_error": "In our test on PbTe, whose gap spin–orbit coupling nearly closes, this method falsely made it a solar cell of 28% efficiency."}, "notes": ["Spin–orbit coupling, which is left out, splits a partly filled f shell, and may change the gap and this spectrum markedly.", "The onsets share the error of HSE06's gap. We have no test on such magnets, and in our tests on four magnetic dioxides of actinides HSE06 missed the measured gap by 0.3 eV on average.", "Coordinates of k are in the reciprocal axes of the conventional cell.", "The remaining notes are on the crystal's structure and ground state.", "A partly filled 5f shell has several states in r²SCAN, and a calculation can end in one that is up to 0.1 eV per atom above the lowest, with another gap and another ranking of the magnetic orders.", "The ground state's moments on neptunium are the spins alone, without the orbital moments that spin–orbit coupling brings. The real moments on neptunium, and their order, may be quite different, or they may vanish.", "r²SCAN puts the filled 5f levels of neptunium too high and the empty ones too low, so the real gap may be much wider than r²SCAN's, as it was by 1.5 to 2 eV in our tests of three dioxides.", "The ground state's two gaps alone don't show whether spin–orbit coupling has inverted the bands.", "With spin–orbit coupling a gap in r²SCAN is usually too narrow, unless the bands are inverted, so it needn't be nearer the real one than the gap without.", "r²SCAN can choose the wrong magnetic order, or give one to a crystal that really has none."], "caution": "Some of these results are doubtful; see the notes after them.", "values": {"refractive_index_at_long_wavelengths": 1.98, "electronic_permittivity": 3.94, "refractive_index_at_589_nm": 2.05, "refractive_index_at_589_nm_by_polarisation": {"along a": 2.08, "along b": 2.02, "along c": 2.04}, "birefringence_at_long_wavelengths": 0.049, "birefringence_at_589_nm": 0.057, "abbe_number": 19, "onset_of_direct_absorption_at_1_per_μm_eV": 3.0, "onset_above_band_gap_eV": 0.12, "onset_of_direct_absorption_at_10_per_μm_eV": 3.59, "direct_absorption_at_589_nm_per_μm": 0, "efficiency_of_an_ideal_solar_cell_0.5_μm_thick_by_direct_absorption_percent": 3.3}, "structure": {"cell": {"a": 7.785, "b": 7.949, "c": 11.241}, "sites": [["Cs", "4e", 0, 0.25, 0.6204], ["U", "4a", 0, 0, 0], ["Np", "4c", 0.25, 0.25, 0.25], ["O", "4e", 0, 0.25, 0.3181], ["O", "4e", 0, 0.25, 0.9359], ["O", "16j", 0.1885, 0.0578, 0.122]], "relaxed_in": "r²SCAN", "starting_structure": "a calculated one from the Alexandria database"}, "ground_state": {"method": "r²SCAN", "program": "dft", "energy_above_hull_meV_per_atom": 22, "magnetic_order": "antiferromagnetic"}, "notes_on_the_results": {"notes": ["Spin–orbit coupling takes much of r²SCAN's gap, so this spectrum, which lacks it, may be far from the real one.", "Every transition is moved up by 2.24 eV, which makes the least direct gap 2.97 eV, as in HSE06. The band gap in HSE06 is 2.88 eV, and without phonons nothing is absorbed between the two.", "The transition across r²SCAN's least direct gap, at the zone-boundary point k = (0.5, 0, 0.5), is forbidden or nearly so: its Kane energy 2|p|²/m is under 0.01 eV. No transition at that point up to 3.0 eV higher has a mean Kane energy of 1 eV.", "Some polarisation reaches 1 per μm at 2.97 eV, and at 3.06 eV all of them do, a spread of 0.09 eV. By axis, it is first reached at 3.06 eV along a, 2.97 eV along b and 3.04 eV along c.", "Up to 10 eV, the mean ε₂, smoothed by 0.1 eV, has peaks of 0.98 at 3.6 eV, 4.0 at 5.7 eV and 4.2 at 8.0 eV.", "Sunlight (AM1.5G) offers 2.5 mA/cm² above the band gap of 2.88 eV, of which a film 500 nm thick on a mirror, with no reflection at its front, absorbs 1.4 by direct transitions. With only the radiative loss of a perfect absorber with that gap, a film's efficiency would be 3.3%. That is as uncertain as the absorption near the edge.", "The shift exceeds the gap that it corrects, so the strength of the absorption near the edge is uncertain. Where that absorption is strong, the index is uncertain too, even at long wavelengths. In a magnet one shift for all transitions is crude, and those within an ion's own shell, which colour many such crystals, are missing. With uranium and Np, spin–orbit coupling could lower the edge by anything from almost nothing to about 1.2 eV, and no value from this spectrum is corrected for that. If p, d or f levels of uranium and Np form a band edge, spin–orbit coupling mixes them, which can brighten a weak or forbidden transition, though not one that parity forbids, and can shrink the spread between polarisations. r²SCAN misplaces the f levels of uranium and Np, so the transitions from or to them are unreliable."]}, "run_times": {"this_property": ["HSE06 single point with band energies, 2 runs (18 atoms, 3×3×3 k-mesh, spin-polarised): 4.8 min (bands at 6 k-points) and 6.0 min (bands at 5 k-points) on 16 vCPUs.", "PBEsol+U single point, 2 runs (18 atoms, 2×2×2 k-mesh, spin-polarised): 23 to 27 s each on 4 vCPUs.", "PBEsol+U search for the lowest filling of the orbitals (18 atoms, 2×2×2 k-mesh, spin-polarised, light settings): 2.2 min on 4 vCPUs (Intel Xeon).", "r²SCAN single point with independent-particle optics, 2 runs (18 atoms, 5×5×5 k-mesh, spin-polarised): 94 s (1 k-point for the optics, 74 empty bands) and 8.3 min (116 empty bands, k·p interpolation between the k-points) on 16 vCPUs.", "Together these used 5.7 vCPU-hours."]}}